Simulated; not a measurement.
{"formula": "RbPbNbO4", "space_group": "P2_1/m", "property": "orbital make-up of the electronic states", "method": {"name": "r²SCAN, with Löwdin's projections of the states", "program": "our DFT code", "known_error": "In our tests on 61 crystals, our DFT code and VASP agreed within 0.05 eV on a centre and 1 point on a share nine times in ten, but another choice of orbitals often changes a share by 10 to 60% of itself, and typically moves a centre by 0.1 eV, or by 0.3 for an early metal's d and 0.7 for a metal's p."}, "notes": ["Our DFT code projects the states on free atoms' orbitals, made orthogonal by Löwdin's method, and our own script averages over energy, so counts and shares are approximate.", "A shell's centre is the mean energy of the middle 80% of its filled states, over all its element's atoms, and its marks are the means around their 10% and 90% points. Its count includes its share of the bonds, so a formally empty shell has one too.", "What a shell has below the lowest energy that is counted, as in the 2s bands of N, O and F, is left out, so its count can be short.", "Energies are from the valence-band top, and states are counted down to −12 eV, or −17 for Rb 4p and Pb 6s. A shell may have gaps between its marks, so its centre is a mean and needn't be a level. Weight in a distant band can pull a mark far out, and the centre too.", "The shares of the highest filled and the lowest empty state are means over any states that are degenerate with them. Those within 0.3 eV can differ, since a flatter band nearby can outweigh that state.", "The rest of the states lies in shells that aren't named, such as most elements' outer s, or in no orbital, as between the atoms. Most metals' empty p shells aren't projected on, so their neighbours' counts and shares take in part of that weight.", "These states are calculated without spin–orbit coupling, which would split Pb 6p and Rb 4p.", "The remaining notes are on the crystal's structure and ground state.", "In a wide-gap oxide of Ti, V, Nb, Ta, Mo or W, the gap in r²SCAN is typically 0 to 15% below the measured edge of absorption, by our tests.", "With spin–orbit coupling a gap in r²SCAN is usually too narrow, so it needn't be nearer the real one than the gap without."], "structure": {"cell": {"a": 6.754, "b": 6.299, "c": 8.054, "beta": 115.2}, "sites": [["Rb", "2e", 0.1957, 0.25, 0.465], ["Pb", "2e", 0.3319, 0.25, 0.0536], ["Nb", "2e", 0.7831, 0.25, 0.7941], ["O", "2e", 0.9349, 0.25, 0.6574], ["O", "2e", 0.9896, 0.25, 0.0391], ["O", "4f", 0.398, 0.5097, 0.2576]], "relaxed_in": "r²SCAN", "starting_structure": "a calculated one from the Alexandria database"}, "values": {"filled_shells": {"Rb 4p": {"electrons_per_atom": 6.0, "centre_eV": -8.63, "lower_mark_eV": -8.7, "upper_mark_eV": -8.5}, "Pb 6s": {"electrons_per_atom": 1.7, "centre_eV": -5.15, "lower_mark_eV": -6.7, "upper_mark_eV": -0.4}, "Pb 6p": {"electrons_per_atom": 1.0, "centre_eV": -2.14, "lower_mark_eV": -3.4, "upper_mark_eV": -0.5}, "Nb 4d": {"electrons_per_atom": 2.7, "centre_eV": -2.67, "lower_mark_eV": -3.9, "upper_mark_eV": -1.7}, "O 2p": {"electrons_per_atom": 4.9, "centre_eV": -1.6, "lower_mark_eV": -3.3, "upper_mark_eV": -0.4}}, "shares_within_0.3_eV_of_the_valence_band_top_percent": {"O 2p": 76, "Pb 6s": 13, "Pb 6p": 6, "Nb 4d": 1, "the rest": 4}, "shares_within_0.3_eV_of_the_conduction_band_bottom_percent": {"Pb 6p": 60, "O 2p": 10, "Nb 4d": 10, "the rest": 19}, "shares_of_the_highest_filled_state_percent": {"O 2p": 68, "Pb 6s": 18, "Pb 6p": 9, "Nb 4d": 1, "the rest": 4}, "shares_of_the_lowest_empty_state_percent": {"Pb 6p": 60, "Nb 4d": 11, "O 2p": 10, "the rest": 19}}, "ground_state": {"method": "r²SCAN", "program": "our DFT code", "energy_above_hull_meV_per_atom": 81, "magnetic_order": "none"}, "notes_on_the_results": {"notes": ["The highest energy at which Rb 4p holds most of the states is −8.50 eV, and the next band begins 1.75 eV above that."]}, "run_times": {"this_property": ["Our DFT code, r²SCAN single point with density of states (14 atoms, 4×4×4 k-mesh, 648-point k-mesh for the density of states): 40 s on 16 vCPUs (Intel Xeon)."]}}